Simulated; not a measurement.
{"formula": "Cs3NaBe2F8", "space_group": "P-3m1", "property": "band gap", "method": {"name": "HSE06, without phonons or spin–orbit coupling, but for the values that name the coupling", "program": "dft"}, "structure": {"cell": {"a": 5.931, "c": 7.857}, "sites": [["Cs", "1a", 0, 0, 0], ["Cs", "2d", "1/3", "2/3", 0.3026], ["Na", "1b", 0, 0, 0.5], ["Be", "2d", "1/3", "2/3", 0.7369], ["F", "2d", "1/3", "2/3", 0.9311], ["F", "6i", 0.1896, 0.8104, 0.6677]], "relaxed_in": "r²SCAN", "starting_structure": "a calculated one, made by putting other elements into a structure from the Materials Project or the Crystallography Open Database and relaxing it with the learned potential PET-OMat"}, "values": {"band_gap_eV": 9.01, "gap_type": "indirect", "valence_top_at": "K", "conduction_bottom_at": "Γ", "least_direct_gap_eV": 9.09, "least_direct_gap_at": "Γ", "band_gap_with_spin_orbit_eV": 9.01}, "ground_state": {"method": "r²SCAN", "program": "dft", "energy_above_hull_meV_per_atom": 5, "band_gap_eV": 7.8, "magnetic_order": "none"}, "notes_on_the_results": {"notes": ["Spin–orbit coupling doesn't change the gap in r²SCAN on this structure, and so is taken not to change HSE06's."], "on_the_method": {"known_error": "In our tests on 19 halides to which it gave over 6 eV, HSE06 was 2 eV narrower than the measured gap on average."}}, "run_times": {"this_property": ["HSE06 single point with band energies (14 atoms, 36 k-points, bands at 3 k-points): 19 s on 16 vCPUs (Intel Xeon).", "r²SCAN+SOC single point with band energies (14 atoms, 48 k-points, with a search for the band edges over many further k-points): 12 s on 16 vCPUs (Intel Xeon).", "Together these used 8.3 vCPU-minutes.", "Of these, the runs added for a study of the band edges with spin–orbit coupling (methods run: r²SCAN+SOC) used 3.2 vCPU-minutes.", "A calculation may also rest on runs that weren't added for it."]}}